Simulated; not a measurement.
{"formula": "NiRu3P2", "space_group": "Pmc2_1", "property": "optical response and colour of a metal", "method": {"name": "r²SCAN", "program": "dft", "known_error": "In our tests on 21 metals, its reflectance near 633 nm missed the measured one by 4 percentage points in the median, but by 19 to 28 in copper, TiN and AuAl₂, and in an earlier test by 38 in VN."}, "notes": ["The spectrum is that of independent particles, without local fields or spin–orbit coupling. The free electrons' damping isn't calculated, but taken as 0.1 eV. The transitions between bands are smeared by 0.1 eV, and their lifetimes, which would smooth peaks and dips, are left out.", "A reflectance is a flat surface's at normal incidence, and the colour is that of its mirror reflection in daylight. They and ε are means over polarisations. The film is free-standing and has that mean ε, and the sunlight is AM1.5G. The sphere is far smaller than the wavelength, and a value for a range is a mean over photon energy.", "The lowest plasmon is taken as the first energy at which ε₁ rises through zero with an ε₂ under 2, or under 5 if that zero is sharp."], "structure": {"cell": {"a": 3.855, "b": 6.984, "c": 5.616}, "sites": [["Ni", "2a", 0, 0.0733, 0], ["Ru", "2a", 0, 0.3177, 0.3887], ["Ru", "2b", 0.5, 0.1647, 0.6854], ["Ru", "2b", 0.5, 0.4301, 0.0549], ["P", "2a", 0, 0.3561, 0.7964], ["P", "2b", 0.5, 0.147, 0.2771]], "relaxed_in": "r²SCAN", "starting_structure": "a calculated one, made by putting other elements into a structure from the Materials Project or the Crystallography Open Database and relaxing it with the learned potential PET-OMat"}, "values": {"unscreened_plasma_energy_of_free_electrons_eV": 2.48, "least_unscreened_plasma_energy_over_polarisations_eV": 2.17, "polarisation_of_plasmon_and_onset": "along b", "lowest_plasmon_eV": null, "interband_onset_eV": null, "reflectance_percent": {"450 nm": 50, "550 nm": 54, "633 nm": 54, "650 nm": 54}, "permittivity_at_633_nm": {"ε1": 5.1, "ε2": 25}, "interband_ε2": {"0.5 eV": 93, "0.75 eV": 49, "1 eV": 42, "1.25 eV": 30, "1.5 eV": 26, "2 eV": 24, "3 eV": 17, "5 eV": 10}, "colour_CIELAB": {"L*": 78, "a*": -1, "b*": 3, "C*": 3}, "sunlight_absorbed_by_an_opaque_piece_percent": 43, "daylight_through_a_10_nm_film_percent": 20, "width_of_hyperbolic_range_eV": 0.0, "absorption_of_a_small_sphere_in_water_um2_per_um3": {"400 to 700 nm": 12, "700 to 1350 nm": 4.8}, "mean_interband_ε2_from_800_to_2500_nm": 44}, "ground_state": {"method": "r²SCAN", "program": "dft", "energy_above_hull_meV_per_atom": 112, "magnetic_order": "none"}, "notes_on_the_results": {"notes": ["The free electrons' plasma energy is 2.48 eV (2.2 along a, 2.9 along b and 2.3 along c). The plasmon is given for light polarised along b, where the crystal conducts best. That polarisation's ε₁ first rises through zero at 0.95 eV, but with an ε₂ of 42 that is too damped to count as a plasmon. That polarisation has no plasmon up to 24 eV.", "For light polarised along b, the ε₂ of the transitions between bands is already over 1 at 0.3 eV, the lowest energy that is looked at, so no onset is given.", "At 633 nm, depending on the polarisation, it reflects 54% along a, 53% along b and 56% along c, a contrast of 3 points.", "The absorption of a small sphere of it in water has no strong, clear peak between 0.5 and 5 eV, but rises to 48 μm² per μm³ by 5 eV. The sphere's plasmon needs ε₁ near −3.5 and a small ε₂.", "From 3.97 eV to 5.63 eV, ε₁ is negative for one polarisation and positive for another, and that is the widest of several such stretches. But to count as hyperbolic it has to be larger in size than ε₂ in both, and no such range is 0.05 eV wide. Within that stretch it comes nearest at 4.15 eV, where ε is 1.6 + 13i along a, −1.9 + 15i along b and −0.25 + 13i along c."]}, "run_times": {"this_property": ["r²SCAN single point with independent-particle optics (12 atoms, 420 k-points, 210-point k-mesh for the optics, 167 bands, k·p interpolation between the k-points): 2.2 min on 4 vCPUs (AMD EPYC)."]}}